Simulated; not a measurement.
{"formula": "CoP3", "space_group": "Im-3", "property": "surface energy and work function", "of": {"face": "(1 0 0)", "terminations": ["P, with P at 1.14 Å and Co at 1.92 Å beneath it as cut", "P, with Co at 0.78 Å beneath it as cut"]}, "method": {"name": "r²SCAN on a slab", "program": "dft", "known_error": "In our r²SCAN tests, work functions were 0.2 eV too low on average and up to 0.7 (37 faces of 16 crystals), and five elements' mean surface energies within 21% of measurement; compounds' are untested."}, "notes": ["The slab has no spin, so any moment that Co would take up at the face is left out.", "The surface stress is rough: in our test on one face of a metal, it went from 0.8 to 1.9 N/m with the mesh and the thickness.", "The slab's two sides differ, so its energy and stress are their means, and any pair of numbers is in the order of the terminations.", "The slab is bare and stoichiometric. A learned potential (PET-OMat) chose its cut and starting positions, from which r²SCAN relaxed it, with its middle held. A reconstruction may have been missed, and no other thickness was tried."], "caution": "The crystal's structure or ground state is in some doubt; see the notes after the results.", "structure": {"cell": {"a": 7.69}, "sites": [["Co", "8c", 0.25, 0.25, 0.25], ["P", "24g", 0, 0.1455, 0.3478]], "relaxed_in": "r²SCAN", "starting_structure": "a measured one from the Crystallography Open Database", "slab": {"atoms": 48, "thickness_A": 11.5, "surface_cell": {"a": 7.69, "b": 7.69, "gamma": 90.0}}}, "values": {"mean_surface_energy_J_per_m2": 1.49, "work_function_eV": [5.4, 5.0], "mean_tensile_surface_stress_averaged_over_directions_N_per_m": -1.1, "outer_atoms_move_out_from_slab_middle_A": [{"P": 0.0}, {"P": {"least": -0.46, "greatest": -0.14}}]}, "ground_state": {"method": "r²SCAN", "program": "dft", "energy_above_hull_meV_per_atom": 0, "magnetic_order": "none"}, "notes_on_the_results": {"notes": ["The cut breaks 6.8 Co–P (2.22 Å) and 6.8 P–P (2.24 to 2.34 Å) bonds per nm², for the two new faces together.", "The remaining notes are on the crystal's structure and ground state.", "The ground state's bands, in r²SCAN, touch or overlap only slightly, and that functional can close a real gap."]}, "run_times": {"this_property": ["The learned potential PET-OMat, first guess at the structure, which DFT may not use (16 atoms): 10 s on 4 vCPUs (AMD EPYC).", "The learned potential PET-OMat, screening and relaxations of candidate slabs, 4 runs: from 39 s (at most 112 atoms, 1 face) to 2.4 min (at most 112 atoms, 7 faces) on 16 vCPUs, summing to 6.6 min.", "r²SCAN relaxation in a fixed cell, 5 runs (cell with vacuum): from 34 s (48 atoms, 25 k-points, 5 steps) to 3.0 min (64 atoms, 24 k-points, 9 steps) on 16 vCPUs (AMD EPYC), summing to 8.4 min.", "r²SCAN single point, 9 runs: from 29 s (16 atoms, 972 k-points) to 2.2 min (64 atoms, 45 k-points, cell with vacuum) on 16 vCPUs (AMD EPYC), summing to 12 min.", "Together these used 7.2 vCPU-hours.", "These runs were for 5 cuts of its faces together."]}}